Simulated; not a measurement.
{"formula": "Ag3Bi3ZrSe8", "space_group": "R-3m", "property": "electric field gradients and quadrupole couplings", "method": {"name": "r²SCAN+rVV10", "program": "dft", "known_error": "In our tests on 74 crystals, 83 quadrupole couplings of various elements lay typically 10% from the measured ones, and within 25% four times in five, though small ones can be far off."}, "notes": ["The gradients are for atoms at rest. Vzz is the tensor's principal value of largest size. A coupling is the size of eQVzz/h, for the isotope's tabulated quadrupole moment Q (Stone, IAEA, INDC(NDS)-0833, 2021, and for Bi arXiv:2503.19488). A site's number counts its element's sites in the structure's order. The gradients are calculated with harder PAW data than usual, which can change the gradients at elements other than Bi by about a tenth.", "Spin–orbit coupling is left out, which can move the gradients at and beside Bi. In our tests it moved some heavy elements' by next to nothing, and Bi's in Bi₂Se₃ by over half.", "The remaining notes are on the crystal's structure and ground state.", "r²SCAN+rVV10 puts Cu's and Ag's filled d levels too high, so such a compound's gap is typically 0.6 to 1.1 eV too narrow, and can close.", "With spin–orbit coupling a gap in r²SCAN+rVV10 is usually too narrow, so it needn't be nearer the real one than the gap without."], "structure": {"cell": {"a": 8.234, "c": 19.555}, "sites": [["Ag", "9d", 0.5, 0, 0.5], ["Bi", "9e", 0.5, 0, 0], ["Zr", "3a", 0, 0, 0], ["Se", "6c", 0, 0, 0.2441], ["Se", "18h", 0.156, 0.844, 0.0812]], "relaxed_in": "r²SCAN+rVV10", "starting_structure": "a calculated one from the Alexandria database"}, "values": {"sites": {"Ag": {"Vzz_1e21_V_per_m2": -0.79, "asymmetry": 0.23}, "Bi": {"Vzz_1e21_V_per_m2": -3.42, "asymmetry": 0.51, "Vzz_axis": "at 51° to its shortest bond (to Se)", "isotope": "209Bi", "quadrupole_coupling_size_MHz": 34.9, "highest_NQR_line_MHz": 5.7}, "Zr": {"Vzz_1e21_V_per_m2": 0.59, "asymmetry": 0.0, "isotope": "91Zr", "quadrupole_coupling_size_MHz": 2.53, "highest_NQR_line_MHz": 0.759}, "Se1": {"Vzz_1e21_V_per_m2": 0.68, "asymmetry": 0.0}, "Se2": {"Vzz_1e21_V_per_m2": -17.3, "asymmetry": 0.02}}}, "ground_state": {"method": "r²SCAN+rVV10", "program": "dft", "energy_above_hull_meV_per_atom": 25, "magnetic_order": "none"}, "notes_on_the_results": {"notes": ["By Löwdin's projections, Bi's p orbital along the axis of Vzz holds 0.78 electrons, and the two across it 0.77 each on average. These counts move charge from anions to cations, so they compare only between sites with like neighbours, and to about 0.03 electron. In our tests an imbalance of under 0.2 electron followed the gradient poorly."]}, "run_times": {"this_property": ["r²SCAN+rVV10 single point with electric field gradients (15 atoms, 5×5×5 k-mesh, 800 eV cutoff): 1.7 min on 4 vCPUs (AMD EPYC).", "r²SCAN+rVV10 single point (15 atoms, 5×5×5 k-mesh): 45 s on 4 vCPUs (AMD EPYC).", "Together these used 9.9 vCPU-minutes."]}}